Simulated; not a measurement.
{"formula": "SrPd4P2", "space_group": "P4_2/mnm", "property": "optical response and colour of a metal", "method": {"name": "r²SCAN", "program": "dft", "known_error": "In our tests on 21 metals, its reflectance near 633 nm missed the measured one by 4 percentage points in the median, but by 19 to 28 in copper, TiN and AuAl₂, and in an earlier test by 38 in VN."}, "notes": ["The spectrum is that of independent particles, without local fields or spin–orbit coupling. The free electrons' damping isn't calculated, but taken as 0.1 eV. The transitions between bands are smeared by 0.1 eV, and their lifetimes, which would smooth peaks and dips, are left out.", "A reflectance is a flat surface's at normal incidence, and the colour is that of its mirror reflection in daylight. They and ε are means over polarisations. The film is free-standing and has that mean ε, and the sunlight is AM1.5G. The sphere is far smaller than the wavelength, and a value for a range is a mean over photon energy.", "The lowest plasmon is taken as the first energy at which ε₁ rises through zero with an ε₂ under 2, or under 5 if that zero is sharp. The strongest peak of energy loss can lie far higher. Over 8 eV ε₁ often grazes zero, so the plasmon can be many eV wide, and another zero could have counted. Its energy hasn't been tested against measurement."], "caution": "The crystal's structure or ground state is in some doubt; see the notes after the results.", "values": {"unscreened_plasma_energy_of_free_electrons_eV": 3.6, "least_unscreened_plasma_energy_over_polarisations_eV": 3.04, "polarisation_of_plasmon_and_onset": "along c", "lowest_plasmon_eV": 16.0, "interband_onset_eV": null, "reflectance_percent": {"450 nm": 45, "550 nm": 48, "633 nm": 55, "650 nm": 57}, "permittivity_at_633_nm": {"ε1": -5.5, "ε2": 12}, "interband_ε2": {"0.5 eV": 62, "0.75 eV": 62, "1 eV": 33, "1.25 eV": 28, "1.5 eV": 19, "2 eV": 11, "3 eV": 8.9, "5 eV": 5.9}, "plasmonic_quality_−ε1/ε2_at_633_nm": 0.45, "colour_CIELAB": {"L*": 76, "a*": 1, "b*": 4, "C*": 4}, "sunlight_absorbed_by_an_opaque_piece_percent": 42, "daylight_through_a_10_nm_film_percent": 36, "width_of_hyperbolic_range_eV": 0.0, "absorption_of_a_small_sphere_in_water_um2_per_um3": {"400 to 700 nm": 23, "700 to 1350 nm": 6.4}, "mean_interband_ε2_from_800_to_2500_nm": 40}, "structure": {"cell": {"a": 7.953, "c": 3.71}, "sites": [["Sr", "2a", 0, 0, 0], ["Pd", "8i", 0.1655, 0.5891, 0], ["P", "4f", 0.276, 0.276, 0]], "relaxed_in": "r²SCAN", "starting_structure": "a calculated one from the Alexandria database"}, "ground_state": {"method": "r²SCAN", "program": "dft", "energy_above_hull_meV_per_atom": 47, "magnetic_order": "none"}, "notes_on_the_results": {"notes": ["The free electrons' plasma energy is 3.60 eV (3.0 across c and 4.5 along c). The plasmon is given for light polarised along c, where the crystal conducts best. That polarisation's ε₁ first rises through zero at 3.99 eV, but with an ε₂ of 5.6 that is too damped to count as a plasmon. The lowest zero that is sharp, or has little loss, is the plasmon at 16.00 eV.", "For light polarised along c, the ε₂ of the transitions between bands is already over 1 at 0.3 eV, the lowest energy that is looked at, so no onset is given. A clear window, in which it stays under 1 just above the plasmon, is looked for only where the plasmon lies under 5 eV.", "At 633 nm, by axis, ε is −1.9 + 11i across c and −13 + 14i along c. Depending on the polarisation, it reflects 48% across c and 70% along c, a contrast of 22 points.", "The absorption of a small sphere of it in water has no strong, clear peak between 0.5 and 5 eV, but rises to 56 μm² per μm³ by 5 eV. The sphere's plasmon needs ε₁ near −3.5 and a small ε₂.", "From 7.22 eV to 7.88 eV, ε₁ is negative for one polarisation and positive for another, and that is the widest of several such stretches. But to count as hyperbolic it has to be larger in size than ε₂ in both, and no such range is 0.05 eV wide. Within that stretch it comes nearest at 7.44 eV, where ε is 1.4 + 5.0i across c and −0.41 + 5.0i along c.", "The remaining notes are on the crystal's structure and ground state.", "The crystal lies 47 meV per atom above another structure of this formula, one built by analogy with a form of CePt₄P₂, in space group Pnma."]}, "run_times": {"this_property": ["r²SCAN single point with independent-particle optics (14 atoms, 252 k-points, 63-point k-mesh for the optics, 214 bands, k·p interpolation between the k-points): 2.4 min on 4 vCPUs (AMD EPYC)."]}}